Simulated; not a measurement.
{"property": "binding of a point defect to a dislocation", "host": "CdTe", "host_structure": "zinc-blende", "dislocation": "Frank partial of interstitial type", "burgers_vector": "1/3⟨111⟩, 3.79 Å long", "line": "⟨110⟩", "fault_plane": "{111}", "core": "Te core", "form": "a bonding that the learned potential proposed", "defect": "Mg in place of Cd", "series": ["Substitutes for Cd, and its vacancy, at the Frank partial of interstitial type (Te core) in CdTe, by defect", "Mg in place of Cd at the dislocations of CdTe, by dislocation"], "definition": "The defect's energy in the perfect crystal less that at its best place found at the core, each over the same cell without it, so that a positive value means attraction. The defect is defined by the atoms added and removed, and may take any shape. The main value has the Fermi level at the middle of each method's own gap, and on each side the charge that HSE06 makes stable there, among those found. The cores' own bands keep their filling.", "cell": "A periodic cell of 624 atoms, 18.5 Å long along the line, has two straight dislocations of opposite sign, joined by a ribbon of extrinsic stacking fault. Each lies 24 Å from the nearest other, and the cell was strained to cancel its mean stress, except along the line. The two cores are chemically unlike, and can carry opposite charges, which shifts each one's electrostatic potential. One dislocation takes the defect.", "method": "Plane-wave PAW DFT in our DFT code, at 0 K, with no vibrations or spin–orbit coupling. Every run has a cutoff of 330 eV (the middle of its fade, and below the program's default for many elements), with our DFT code's larger frozen core for Cd and Te, and Gaussian smearing of 0.01 eV. r²SCAN relaxed the structures, at its own lattice. The values in HSE06 and a dielectric-dependent r²SCAN hybrid (13.3% exact exchange, which is 1/ε∞ in r²SCAN) are single points on those. Each supercell's energy follows our DFT code's search for lower electronic states, magnetic ones included. The reference is a perfect supercell of 576 atoms with the same length along the line. Forces are under 0.02 eV/Å, at the k-point (¼, ¼, ¼). Charged cells have Kumagai and Oba's correction, with r²SCAN's static permittivity (a mean of 10.7), and the two cells are aligned by the potential at the atoms farthest from the cores. A charge counts only where our own test finds its carriers bound to the defect, and not spread through the cell or along a core. A carrier that only a hybrid's own relaxation would trap is missed.", "search": "At the core the learned potential PET-MAD made 64 relaxations, from unlike sites and from random leaps. At each charge of the main search another learned potential relaxed 44 starts. DFT relaxed 20 structures: the lowest of those and some sites picked for their strain or bonding, and at other charges its own lowest and some with a bond opened. The perfect crystal was searched likewise, with 4 in DFT.", "known_errors": "This kind of calculation missed its small check against measurements. In Si, r²SCAN binds neutral O 44% and neutral B 90% more strongly than measured, and neutral Au 53% more weakly, though measurements average over sites. A weaker check of sites, mostly against images of nitride alloys, passed with 9 of 10: in eight cases in GaN, AlN and diamond (four from one experiment) r²SCAN puts the solute on the observed side of the core, as its size alone would, and in GaN it picks the dislocation that gathers more Al, but not the one that gathers more Mg. Binding energies in other hosts, and the charge levels, are unchecked. In 15 repeats, a cell with 1.8 times the atoms changed r²SCAN's binding by 0.025 eV (3%) on average, and by up to 0.08 eV (20%) for a charged dopant in GaAs. In 5, a longer line changed it by 0.016 eV (1%) on average. In 29 random cases, two searches from different seeds, one twice as wide and neither with exchanges of atoms, gave main values within 0.05 eV in 25. For a vacancy and an interstitial in SiC they differed by 0.6 and 0.7 eV (19 and 66%). In 6 cases the energy at some charge differed by over 0.1 eV, so the other charges and the levels are less sure. On 67 bindings in 14 semiconductors, r²SCAN in VASP differed by 0.024 eV (2%) on average, and at most by 0.18 eV (43%), for Cu in InP. That leaves out five in which VASP ended in another spin state, and those in which it gave no value. In 58 tests of r²SCAN, PBEsol and RPBE on small cells, these settings gave forces within 0.5% of those at 600 eV with the default cores.", "charge": {"at_the_core": 0, "in_the_perfect_crystal": 0}, "binding_energy_eV": {"r²SCAN": 0.03, "HSE06": 0.04, "dielectric-dependent r²SCAN hybrid": 0.03}, "agreement": "At least one is within 0.03 eV of zero, so the sign is unsure. They span 0.01 eV, or 30% of their mean size.", "by_charge": {"+2": {"r²SCAN at the core": "leaves holes in a band", "r²SCAN in the perfect crystal": "leaves holes in a band"}, "0": {"r²SCAN at the core": "4 Te at 2.77–2.81 Å, 0.0 μB", "r²SCAN in the perfect crystal": "4 Te at 2.80 Å, 0.0 μB", "binding_eV": {"r²SCAN": 0.03, "HSE06": 0.04}}, "−1": {"r²SCAN at the core": "4 Te at 2.76–2.80 Å, 1.0 μB, but not stable while the clean core is neutral, so the core itself may hold these carriers", "r²SCAN in the perfect crystal": "not calculated"}, "−2": {"r²SCAN at the core": "4 Te at 2.70–2.84 Å, 0.0 μB, but not stable while the clean core is neutral, so the core itself may hold these carriers", "r²SCAN in the perfect crystal": "leaves electrons in a band"}}, "charge_levels": {"about": "Transitions between the charges that count, in eV above the perfect crystal's valence edge, so with no shallow, hydrogen-like ones. HSE06 has only the charges that r²SCAN makes stable, or nearly so, in or near its gap, at the core or in the crystal. The core's are given only within the window in which the clean core stays neutral, as judged by the clean array's bands and by opening or forming a bond to trap two carriers, with like trials of one.", "r²SCAN": {"crystal's_gap": 1.17, "in_the_perfect_crystal": "none found", "window": [0.27, 1.13], "at_the_core": "none found", "binding_eV_with_the_Fermi_level_at_the_window's_ends": [0.03, 0.03]}, "HSE06": {"crystal's_gap": 1.52, "in_the_perfect_crystal": "none found", "window": [0.33, 1.44], "at_the_core": "none found", "binding_eV_with_the_Fermi_level_at_the_window's_ends": [0.04, 0.04]}}, "by_place": {"about": "r²SCAN's binding at each unlike place that it relaxed, with the charge 0 there and in the perfect crystal.", "columns": ["x from the core's middle (Å)", "y", "the clean site's volume (% over the crystal's)", "nearest atoms", "binding (eV)"], "rows": [[-4.4, -2.0, -4.2, "4 Te at 2.77–2.81 Å", 0.03], [-4.5, -2.2, -8.4, "4 Te at 2.73–2.79 Å", 0.02], [12.7, -11.6, 0.2, "4 Te at 2.80 Å", 0.0, "between the dislocations"], [1.0, -1.8, 14.5, "3 Te at 2.67–2.79 Å", -0.18], [-4.5, -2.1, -4.2, "4 Te at 2.74–2.81 Å", -0.23]]}, "structures_in_r²SCAN": {"about": "Of the main states. Atoms are given in Å from the guest, with z along the line, and at the core y normal to {111}. The crystal's nearest neighbours are 2.84 Å apart. A Löwdin charge depends on its basis, and suits only a comparison of the two places.", "clean_core": {"period_ang": 9.27, "in_9.27_ang_of_line": {"rings_of_3_4_5_or_7_atoms": {"4": 1, "5": 2, "7": 1}, "atoms_without_their_four_usual_neighbours": {"Cd bonded to 3 Te": 1, "Te bonded to 1 Cd and 2 Te": 1, "Te bonded to 2 Cd and 1 Te": 1, "Te bonded to 3 Cd": 3, "Te bonded to 3 Cd and 1 Te": 1}}, "shortest_and_longest_bonds_ang": {"Cd–Te": [2.69, 3.06], "Te–Te": [2.75, 2.81]}, "least_and_greatest_bond_angle_deg": [78, 152]}, "at_the_core": {"ang_from_the_core's_middle": 4.9, "side": "the extra half-plane's (compressed)", "clean_site's_Voronoi_volume_percent_over_the_crystal's": -4.2, "clean_site's_neighbours": {"Te": 4}, "electron's_potential_energy_at_the_clean_site_over_the_far_atoms'_eV": 0.03, "nearest_atoms": "4 Te at 2.77–2.81 Å", "ang_off_its_site": 0.06, "host_atoms_that_moved_over_0.3_bonds": 0, "Lowdin_charge_e": 1.37, "moment_added_to_the_cell_muB": 0.0, "atoms": ["Mg 0.00 0.00 0.00", "Te -0.05 2.76 -0.22", "Te -1.38 -1.00 -2.19", "Te -1.26 -0.97 2.30", "Te 2.75 -0.51 0.23", "Cd 2.67 -3.35 0.14", "Cd 0.84 3.61 2.30", "Cd 3.44 0.17 2.86", "Cd -0.05 -0.16 -4.54", "Cd -2.74 3.64 -0.05", "Te 0.10 -4.61 0.07", "Cd -3.96 -0.12 2.36", "Cd -1.36 -3.82 -2.22", "Cd -4.05 -0.13 -2.25", "Cd -1.32 -3.80 2.37", "Cd -0.05 -0.16 4.71", "Te 2.63 -0.49 -3.91", "Cd 1.08 3.77 -2.68"]}, "in_the_perfect_crystal": {"nearest_atoms": "4 Te at 2.80 Å", "ang_off_its_site": 0.0, "host_atoms_that_moved_over_0.3_bonds": 0, "Lowdin_charge_e": 1.36, "moment_added_to_the_cell_muB": 0.0, "relaxation_volume_from_the_cell's_pressure_ang3": -3.0, "atoms": ["Mg 0.00 0.00 0.00", "Te 0.00 2.80 0.00", "Te -2.64 -0.93 0.00", "Te 1.32 -0.93 -2.29", "Te 1.32 -0.93 2.29", "Cd 4.00 0.00 -2.32", "Cd 1.34 -3.78 -2.32", "Cd 4.00 0.00 2.32", "Cd -1.33 3.78 -2.31", "Cd 2.67 3.78 0.00", "Cd 1.34 -3.78 2.32", "Cd -1.33 3.78 2.31", "Cd -2.68 -3.78 0.00", "Cd -4.01 0.00 -2.31", "Cd -4.01 0.00 2.31", "Cd 0.00 0.00 -4.63", "Cd 0.00 0.00 4.63"]}}, "run_times": ["r²SCAN relaxation of the host alone in the dipole's cell, with a search for lower electronic states, in our DFT code (624 atoms): 90 s on one H100.", "a search of a defect's sites and shapes, with the learned potential PET-MAD, 2 runs (576 to 624 atoms): 111 to 279 s each on 16 vCPUs (AMD EPYC 9755, Intel Xeon).", "r²SCAN relaxation of the defect in the dipole's cell, with a search for lower electronic states, in our DFT code, 20 runs (624 atoms): 100 to 618 s each on one H100.", "relaxations with a learned potential, and not DFT, 7 runs (576 to 624 atoms): 4 to 11 s each on one shared H100.", "r²SCAN relaxation of the host after the guest has left, in the dipole's cell, with a search for lower electronic states, in our DFT code, 2 runs (624 atoms): 141 to 162 s each on one H100.", "HSE06 single point of the defect in the dipole's cell, with a search for lower electronic states, in our DFT code, 3 runs (624 atoms): 214 to 234 s each on one H100.", "HSE06 single point of the host alone in the dipole's cell, with a search for lower electronic states, in our DFT code (624 atoms): 216 s on one H100.", "r²SCAN relaxation of carriers that the clean core traps, in the dipole's cell, with a search for lower electronic states, in our DFT code, 10 runs (624 atoms): 137 to 560 s each on one H100.", "HSE06 single point of carriers that the clean core traps, in the dipole's cell, with a search for lower electronic states, in our DFT code, 3 runs (624 atoms): 194 to 217 s each on one H100.", "dielectric-dependent r²SCAN hybrid single point of the defect in the dipole's cell, with a search for lower electronic states, in our DFT code (624 atoms): 345 s on one H100.", "dielectric-dependent r²SCAN hybrid single point of the host alone in the dipole's cell, with a search for lower electronic states, in our DFT code (624 atoms): 301 s on one H100.", "r²SCAN relaxation of the host alone in the perfect supercell, with a search for lower electronic states, in our DFT code (576 atoms): 61 s on one H100.", "r²SCAN relaxation of the defect in the perfect supercell, with a search for lower electronic states, in our DFT code, 4 runs (576 atoms): 66 to 83 s each on one H200.", "HSE06 single point of the defect in the perfect supercell, with a search for lower electronic states, in our DFT code (576 atoms): 158 s on one H200.", "HSE06 single point of the host alone in the perfect supercell, with a search for lower electronic states, in our DFT code (576 atoms): 135 s on one H200.", "dielectric-dependent r²SCAN hybrid single point of the defect in the perfect supercell, with a search for lower electronic states, in our DFT code (576 atoms): 237 s on one H200.", "dielectric-dependent r²SCAN hybrid single point of the host alone in the perfect supercell, with a search for lower electronic states, in our DFT code (576 atoms): 201 s on one H200."]}